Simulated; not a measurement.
{"material": "YRe4Si2", "space_group": "P4_2/mnm (136)", "method": "Plane-wave PAW DFT in our DFT code, on a perfect, fully ordered crystal, which may really be disordered, or stable only at another pressure or temperature. The main method, r²SCAN, relaxed it at 0 K within its space group, and searched its primitive cell for a lower electronic or magnetic state. Its Fermi surface is in r²SCAN, PBEsol, LAK (the meta-GGA of Lebeda, Aschebrock and Kümmel), HSE06 and r²SCAN with spin–orbit coupling, all from that structure and any moments, with no further search. Spin–orbit coupling is left out unless it's named. The interpolated bands were cut into sheets at a row of energies, for a thermal mean at 295 K, and Chambers's formula was summed over the electrons' semiclassical orbits on them, without magnetic breakdown. Except in any section on phonons, the scattering isn't calculated. Every state is assumed to have either the same mean free path λ or the same relaxation time, whose size then cancels from the weak-field Hall coefficient.", "definitions": "The Hall tensor R is that of E = (R B) × J, and is negative for electrons. Its mean is a third of its trace. The Hall density is 1/|eR|, from that mean, and counts the carriers only for a single round pocket. ρλ is the resistivity times an equal path, and its mean is that of the mean conductivity. The Hall mobility is the size of the mean R over the mean resistivity, so in an anisotropic metal it mixes directions. It's left out where the anisotropy is extreme, or puts it above the mobility for every choice of axes. The ballistic conductance is per area of the named plane. x lies along a, y in the plane of a and b, and z at right angles to both.", "tests": "Our tests, as shares of a Hall tensor's largest component (or of 0.5e-10 m³/C, if that is more), for assumed scattering: in the main method, finer meshes and sheets moved about 4,000 metals' tensors at 0 K by a median 0.3%, about one in 100 by over 10%, and the worst by 56%. Our own sum over the triangles stands in for the orbits where the usual sheets failed, where ρλ differs over tenfold between directions, or where the tensors at 0 and 295 K lie very far apart. In PBEsol, VASP with BoltzTraP2 repeated 131 cells of up to 8 atoms within a median 2.5% for equal paths and 5% for equal times, though a tenth were over about 20% off, and the worst 73%. The finer settings moved the mean transverse magnetoresistance at 100 T nm by a median 0.3% of itself and up to 20%, where it's over 0.001%. HSE06's k-mesh is twice as coarse as the others', and neither it nor the phonons' meshes were tested.", "lab_check": "Our Hall coefficients missed their lab check, which was fixed beforehand for equal paths. In 15 nonmagnetic compounds at room temperature, two of them silicides and none an aluminide, the main method's differed from the measured ones by a median 59%, with one sign wrong, and 5 of 14 elements' signs were wrong too. For equal times the compounds' differed by 57%, with no sign wrong. With the phonons' own scattering they differed by 39%, with no sign wrong, in the 14 that gave a value. Most of the measurements are of films or were read off figures, and three doubtful ones were left out. Other studies of three of our worst misses, which we looked for only afterwards, differ from those used by up to tenfold and lie nearer to ours, so these figures may overstate our errors up to twofold.", "doubts": ["Some of these results are doubtful; see the notes after them."], "with_the_phonons'_scattering": "Its phonons weren't calculated, so its stability is unchecked too.", "Hall_coefficient_at_295_K_for_assumed_scattering_1e-10_m3_C": {"r²SCAN": {"equal_mean_free_paths": {"field along a": 0.482, "field along c": 0.813, "mean": 0.592}, "equal_relaxation_times": {"field along a": 1.3, "field along c": 0.051, "mean": 0.883}}, "PBEsol": {"equal_mean_free_paths": {"field along a": -0.005, "field along c": 0.725, "mean": 0.238}, "equal_relaxation_times": {"field along a": 0.768, "field along c": 0.242, "mean": 0.593}}, "LAK": {"equal_mean_free_paths": {"field along a": 0.9, "field along c": 0.575, "mean": 0.792}, "equal_relaxation_times": {"field along a": 1.98, "field along c": -0.221, "mean": 1.24}}, "HSE06": {"equal_mean_free_paths": {"field along a": 1.35, "field along c": 0.262, "mean": 0.985}, "equal_relaxation_times": {"field along a": 3.73, "field along c": 0.598, "mean": 2.69}}, "r²SCAN with spin–orbit coupling": {"equal_mean_free_paths": {"field along a": 1.11, "field along c": 0.296, "mean": 0.839}, "equal_relaxation_times": {"field along a": 1.32, "field along c": -0.871, "mean": 0.593}}}, "its_mean_for_equal_paths": {"sign": "All 5 methods with a value have it positive, though they share that assumption.", "range_across_methods_1e-10_m3_C": 0.747, "as_percent_of_their_mean_size": 110.0}, "from_that_mean": {"r²SCAN": {"sign": "as of holes", "Hall_density_1e22_per_cm3": 10.5, "Hall_density_per_atom": 1.68, "Hall_mobility_for_each_nm_of_path_cm2_V_s": 0.375}, "PBEsol": {"sign": "as of holes", "Hall_density_1e22_per_cm3": 26.2, "Hall_density_per_atom": 4.18, "Hall_mobility_for_each_nm_of_path_cm2_V_s": 0.158}, "LAK": {"sign": "as of holes", "Hall_density_1e22_per_cm3": 7.88, "Hall_density_per_atom": 1.26, "Hall_mobility_for_each_nm_of_path_cm2_V_s": 0.468}, "HSE06": {"sign": "as of holes", "Hall_density_1e22_per_cm3": 6.34, "Hall_density_per_atom": 1.01, "Hall_mobility_for_each_nm_of_path_cm2_V_s": 0.522}, "r²SCAN with spin–orbit coupling": {"sign": "as of holes", "Hall_density_1e22_per_cm3": 7.44, "Hall_density_per_atom": 1.19, "Hall_mobility_for_each_nm_of_path_cm2_V_s": 0.479}}, "by_band_in_r²SCAN_for_equal_paths": {"about": "The bands near the Fermi level, upwards in energy, but for those with next to no part. Two that a screw axis sticks together on a face of the zone count as one.", "bands": [{"percent_of_the_conductivity": 29.0, "part_of_the_mean_Hall_coefficient_1e-10_m3_C": 3.14}, {"percent_of_the_conductivity": 43.9, "part_of_the_mean_Hall_coefficient_1e-10_m3_C": -0.64}, {"percent_of_the_conductivity": 27.2, "part_of_the_mean_Hall_coefficient_1e-10_m3_C": -1.91}]}, "magnetoresistance": {"about": "The rise of the resistivity in a field, in % and to no finer than 0.001, for equal paths. It depends only on the field times the path. A mean is over fields and currents along x, y and z. These values have no lab check.", "transverse_mean": {"r²SCAN": {"100 T nm": 1.3, "1000 T nm": 43.0}, "PBEsol": {"100 T nm": 1.3, "1000 T nm": 41.0}, "LAK": {"100 T nm": 1.4, "1000 T nm": 48.0}, "HSE06": {"100 T nm": 1.6, "1000 T nm": 57.0}, "r²SCAN with spin–orbit coupling": {"100 T nm": 1.6, "1000 T nm": 56.0}}, "longitudinal_mean": {"r²SCAN": {"100 T nm": 0.67, "1000 T nm": 18.0}, "PBEsol": {"100 T nm": 0.67, "1000 T nm": 18.0}, "LAK": {"100 T nm": 0.68, "1000 T nm": 18.0}, "HSE06": {"100 T nm": 0.86, "1000 T nm": 19.0}, "r²SCAN with spin–orbit coupling": {"100 T nm": 0.48, "1000 T nm": 15.0}}, "in_r²SCAN_at_100_T_nm": {"field along x": {"current along x": 0.87, "current along y": 1.7, "current along z": 1.5}, "field along y": {"current along x": 1.7, "current along y": 0.87, "current along z": 1.5}, "field along z": {"current along x": 0.59, "current along y": 0.59, "current along z": 0.27}}}, "Fermi_surface": {"r²SCAN": {"rho_lambda_1e-16_ohm_m2": {"along a": 21.3, "along c": 10.4, "mean": 15.8}, "mean_speed_1e5_m_s": 4.52, "ballistic_conductance_1e15_S_m2": {"(001)": 0.594, "(100)": 0.378, "(110)": 0.357, "(101)": 0.57, "(111)": 0.544}}, "PBEsol": {"rho_lambda_1e-16_ohm_m2": {"along a": 20.1, "along c": 10.1, "mean": 15.1}, "mean_speed_1e5_m_s": 4.33, "ballistic_conductance_1e15_S_m2": {"(001)": 0.615, "(100)": 0.398, "(110)": 0.381, "(101)": 0.592, "(111)": 0.566}}, "LAK": {"rho_lambda_1e-16_ohm_m2": {"along a": 23.1, "along c": 11.0, "mean": 16.9}, "mean_speed_1e5_m_s": 4.54, "ballistic_conductance_1e15_S_m2": {"(001)": 0.558, "(100)": 0.349, "(110)": 0.328, "(101)": 0.536, "(111)": 0.512}}, "HSE06": {"rho_lambda_1e-16_ohm_m2": {"along a": 26.7, "along c": 11.9, "mean": 18.9}, "mean_speed_1e5_m_s": 4.88, "ballistic_conductance_1e15_S_m2": {"(001)": 0.515, "(100)": 0.308, "(110)": 0.288, "(101)": 0.487, "(111)": 0.464}}, "r²SCAN with spin–orbit coupling": {"rho_lambda_1e-16_ohm_m2": {"along a": 25.2, "along c": 10.9, "mean": 17.5}, "mean_speed_1e5_m_s": 4.15, "ballistic_conductance_1e15_S_m2": {"(001)": 0.56, "(100)": 0.323, "(110)": 0.309, "(101)": 0.528, "(111)": 0.503}}}, "at_0_K": {"Hall_coefficient_1e-10_m3_C": {"r²SCAN": {"equal_mean_free_paths": {"field along a": 0.889, "field along c": 1.16, "mean": 0.978}, "equal_relaxation_times": {"field along a": 1.4, "field along c": 0.188, "mean": 0.993}}}, "largest_change_of_a_component_with_finer_meshes_and_sheets_in_r²SCAN": {"equal_mean_free_paths": {"1e-10_m3_C": 0.003, "percent_of_the_largest_component": 0.2}, "equal_relaxation_times": {"1e-10_m3_C": 0.001, "percent_of_the_largest_component": 0.1}}}, "copper_calculated_likewise": {"Hall_coefficient_at_295_K_1e-10_m3_C": {"with_the_phonons'_scattering": {"r²SCAN": -0.399, "PBEsol": -0.389, "RPBE": -0.477}, "equal_mean_free_paths": {"r²SCAN": -0.357, "PBEsol": -0.358, "LAK": -0.35, "HSE06": -0.375}, "equal_relaxation_times": {"r²SCAN": -0.452, "PBEsol": -0.453, "LAK": -0.444, "HSE06": -0.472}}, "transverse_magnetoresistance_at_100_T_nm_percent": {"r²SCAN": 0.027, "PBEsol": 0.027, "LAK": 0.027, "HSE06": 0.028}}, "structure_in_r²SCAN": {"conventional_cell": {"lengths_A": [7.3602, 7.3602, 4.1243], "angles_deg": [90.0, 90.0, 90.0]}, "primitive_vectors_A": [[7.3602, 0.0, 0.0], [0.0, 7.3602, 0.0], [0.0, 0.0, 4.1243]], "fractional_sites": [["Y", 0.0, 0.0, 0.0], ["Y", 0.5, 0.5, 0.5], ["Re", 0.1577, 0.594, 0.0], ["Re", 0.8423, 0.406, 0.0], ["Re", 0.906, 0.6577, 0.5], ["Re", 0.094, 0.3423, 0.5], ["Re", 0.3423, 0.094, 0.5], ["Re", 0.6577, 0.906, 0.5], ["Re", 0.594, 0.1577, 0.0], ["Re", 0.406, 0.8423, 0.0], ["Si", 0.2907, 0.2907, 0.0], ["Si", 0.7093, 0.7093, 0.0], ["Si", 0.2093, 0.7907, 0.5], ["Si", 0.7907, 0.2093, 0.5]]}, "notes_on_the_results": {"doubts": ["In HSE06 the program warned of a possible lower state, with a gap or unpaired spins, though true metals can get that warning too. None was searched for.", "In r²SCAN its bands' parts of the mean Hall coefficient for equal paths nearly cancel, so unequal scattering could change even its sign.", "In r²SCAN its ρλ differs 2-fold between directions, so a polycrystal's Hall coefficient can lie far from this mean."]}, "run_times": ["r²SCAN relaxation of the crystal, with a search for lower electronic states, in our DFT code (14 atoms): 170 s on 32 vCPUs (Intel Xeon).", "r²SCAN Fermi sheets at 295 K, with their orbits in a magnetic field, in our DFT code (14 atoms): 261 s on 16 vCPUs (Intel Xeon).", "r²SCAN Fermi sheets at 0 K, with their orbits in a magnetic field, in our DFT code, 2 runs (14 atoms): 25 to 127 s each on 16 vCPUs (AMD EPYC, Intel Xeon).", "PBEsol Fermi sheets at 295 K, with their orbits in a magnetic field, in our DFT code (14 atoms): 120 s on 16 vCPUs (AMD EPYC).", "LAK Fermi sheets at 295 K, with their orbits in a magnetic field, in our DFT code (14 atoms): 183 s on 16 vCPUs (AMD EPYC).", "HSE06 Fermi sheets at 295 K, with their orbits in a magnetic field, in our DFT code (14 atoms): 601 s on 16 vCPUs (Intel Xeon).", "r²SCAN with spin–orbit coupling Fermi sheets at 295 K, with their orbits in a magnetic field, in our DFT code (14 atoms): 629 s on 16 vCPUs (Intel Xeon)."]}